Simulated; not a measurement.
{"formula": "ZrCrNi4", "space_group": "F-43m", "property": "magnetic moments under pressure", "method": {"name": "r²SCAN, from cells of slightly less and more volume with the shape and atoms relaxed, at 0 K", "program": "dft", "known_error": "In our tests of r²SCAN on three strongly magnetic metals, the net moment's fall with pressure was within 12% of the measured one in two of them, but three times too small in YFe₂, and in 29 crystals whose d ln m/d ln V was 1 or more, another meta-GGA found no magnetic order in half, and typically differed by a factor of two in the rest."}, "notes": ["The remaining notes are on the crystal's structure and ground state.", "r²SCAN puts the magnetic metals Cr, Fe and Co too low in energy beside many of their compounds, so one that has been made can seem unstable, most of all where that element is among its competing phases.", "r²SCAN can give a metal moments that are too large, or that the real one lacks, and can choose the wrong order."], "structure": {"cell": {"a": 6.755}, "sites": [["Zr", "4a", 0, 0, 0], ["Cr", "4c", 0.25, 0.25, 0.25], ["Ni", "16e", 0.6241, 0.6241, 0.6241]], "relaxed_in": "r²SCAN", "starting_structure": "a calculated one from the Alexandria database"}, "values": {"log_moment_slope_with_log_volume": 0.76, "hydrostatic_bulk_modulus_GPa": 180}, "ground_state": {"method": "r²SCAN", "program": "dft", "energy_above_hull_meV_per_atom": 13, "magnetic_order": "antiferromagnetic"}, "notes_on_the_results": {"notes": ["With 2% less and more volume (steps of 0.02 in ln V), and the shape and atoms relaxed, in the same magnetic order, the pressure changes by +3.77 and −3.44 GPa, which is a bulk modulus of 180 GPa.", "The integral of the spin density's size, which is 0.92 μB per atom, changes by −1.51% when squeezed and by +1.54% when stretched, so d ln m/d ln V is 0.76."]}, "run_times": {"this_property": ["r²SCAN relaxation in a fixed cell, 5 runs (24 atoms, 288 k-points, spin-polarised): from 49 s (2 steps) to 3.6 min (3 steps) on 16 vCPUs, summing to 8.5 min."]}}